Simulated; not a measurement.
{"material": "amorphous SiO₂/largely crystalline HfO₂ with an oxide layer of 75% Ta and 25% Y", "family": "dipole layers between amorphous silica and largely crystalline hafnia", "design": {"dopant": "Ta", "codopant": "Y", "share": 25}, "added_cations_1e14_per_cm2": {"Ta": 5.44, "Y": 1.81}, "method": "Learned potentials made this structure. NEP89 quenched the two films, and PET-MAD relaxed them, and then, with every mass set to 25 u, melted the middle of the stack at 5000 K, held it at 3200 K for 4.5 ps, cooled it to 1400 K in 9 ps and then to 100 K, and relaxed it. r²SCAN at 500 eV (PAW, Γ point, dipole correction) then relaxed it for up to 12 steps, towards 0.12 eV/Å. Atoms tagged 0 stayed where the potentials put them, and those tagged 2 moved as one body. The undoped stacks' and crystalline oxides' values were calculated beforehand in the DFT code, with the same PAW files. A threshold shift is the vacuum step of a blank, which is the same stack with a layer of HfO₂, less this stack's.", "check_against_measurements": "This method missed its check: for six elements, differences between mean shifts were 0.32 V off, where 0.25 was allowed and predicting no change gives 0.44. That supports a large change's direction, and not its size. The other quantities are unchecked. Measured with Y alone, in other stacks: −0.14 V for 0.1 nm of its oxide, and −0.22 V for 0.7 nm (Zheng et al., IEEE Transactions on Electron Devices, 2022).", "limits": "There is no silicon channel, gate metal or fixed charge, and the layer was put at the interface by hand. The potentials have no explicit long-range electrostatics. PET-MAD's energies favour large dipoles more than r²SCAN's do, so it probably exaggerates differences between layers. The slab's free faces can set its gap. The melt's height is fixed by an assumed volume for each oxide, which the added thickness mostly repeats.", "note": "This is one small glass. Its step scatters from glass to glass by 0.6 to 1.2 V, depending on the layer, so only the mean of many is a prediction. A state's shares are as the DFT code divides it among the atoms, and another division would give other shares.", "zero_of_the_shifts": "The blank only adds HfO₂ to HfO₂, which should shift nothing, yet its vacuum step lies 0.26 ± 0.05 V from that of the stack with no layer, for an unknown cause. So the zero of these shifts is unsure by about that much, and those from the blank were mostly more negative than the measured ones. This layer's mean shift is negative from the blank and positive from the stack with no layer, so the calculation doesn't show which way it moves a threshold.", "threshold_shift_of_all_cells_V": {"mean": -0.207, "standard_error": 0.069, "cells": 126, "mean_from_the_stack_with_no_layer": 0.056}, "r2SCAN": {"vacuum_step_hafnia_less_silica_eV": -1.194, "slab_gap_eV": 4.039, "highest_filled_state_shares": {"Si": 0.0, "O": 0.95, "Hf": 0.04, "Y": 0.0, "Ta": 0.01}, "lowest_empty_state_shares": {"Si": 0.01, "O": 0.37, "Hf": 0.11, "Y": 0.02, "Ta": 0.5}, "threshold_shift_V": -0.199, "largest_force_left_eV_per_angstrom": 0.313, "dopants": {"Ta": {"effective_coordination_number": 4.91, "oxygen_bond_angstrom": 1.93, "share_of_its_oxygens_on_Si": 0.3, "share_of_its_oxygens_on_Hf": 0.52}, "Y": {"effective_coordination_number": 6.54, "oxygen_bond_angstrom": 2.318, "share_of_its_oxygens_on_Si": 0.36, "share_of_its_oxygens_on_Hf": 0.36}}, "Si_O_Si_bridges": 43, "oxygens_on_one_Si": 10, "O_O_bonds": 0}, "structure_from_the_learned_potentials": {"cell_angstrom": [10.5, 10.5, 30.0], "elements": "Si O O O O O O O O O Si Si O Si O O O O O Si O O Si Si Si O O Si O O O O O Si Si Si Si O O O Si O Si O O Si O Si O O O O O O O Si Si O O Si O Si Si O O Si O O O O O Si Hf Hf O Hf Hf O O O Hf O Hf O O O O O O O O O O O Hf Hf O O O O O O O O O O O Hf O O O Hf O Hf Hf O Hf O O Hf O Hf Hf O O Hf O O Hf O O Hf Hf O Hf O O O Hf O Hf O O Hf O Y Ta O O O O O O Ta Ta O O Ta O O O O Ta Y Ta O O O O O", "tags": "01001000000011111010000110011010001111010101011010101011001001100001111011121212221222222221112211222112122112121211121212221112211121211112122111111111111111111111111111", "positions_angstrom": [[1.001, 0.464, 6.456], [0.689, 9.294, 10.288], [0.733, 9.462, 5.829], [10.414, 1.648, 6.114], [2.777, 8.649, 11.917], [9.079, 9.995, 8.793], [3.467, 5.588, 7.668], [7.79, 6.24, 5.468], [2.524, 7.428, 5.842], [0.857, 7.606, 7.78], [3.625, 1.691, 6.919], [9.263, 5.832, 6.05], [1.325, 0.415, 12.22], [4.298, 9.302, 11.865], [7.158, 0.828, 12.286], [1.282, 8.855, 18.557], [7.855, 6.755, 11.505], [1.061, 4.887, 8.017], [0.465, 8.409, 12.872], [0.24, 6.236, 8.41], [2.949, 3.075, 7.406], [9.174, 3.035, 8.147], [0.988, 7.881, 6.178], [8.982, 5.701, 10.929], [2.352, 4.17, 11.434], [4.939, 6.402, 5.519], [7.831, 2.153, 6.09], [0.406, 1.678, 11.716], [10.256, 6.266, 10.014], [4.55, 7.909, 7.6], [5.196, 1.74, 10.526], [6.599, 3.22, 8.147], [0.977, 0.293, 8.061], [2.572, 4.368, 8.28], [8.437, 0.928, 13.306], [0.043, 10.447, 9.328], [9.592, 5.22, 13.934], [7.408, 9.08, 10.641], [10.41, 6.859, 5.458], [5.614, 10.124, 15.719], [3.802, 6.824, 6.635], [7.765, 2.325, 10.323], [9.294, 2.764, 6.524], [8.131, 4.766, 9.915], [5.089, 1.95, 6.252], [6.634, 7.735, 11.116], [3.513, 3.541, 12.456], [7.906, 3.385, 9.124], [2.817, 4.104, 9.86], [3.947, 0.714, 8.153], [4.334, 10.457, 12.99], [9.305, 6.053, 7.674], [10.417, 1.283, 10.225], [6.349, 5.993, 7.63], [8.611, 4.418, 14.97], [6.581, 2.01, 11.347], [7.565, 9.588, 9.123], [6.233, 4.165, 5.693], [0.637, 5.135, 14.468], [6.339, 5.727, 6.023], [6.504, 0.295, 8.898], [4.978, 0.541, 9.415], [1.252, 9.336, 11.814], [2.498, 0.951, 6.008], [7.126, 8.416, 8.104], [6.422, 2.822, 6.56], [9.533, 4.225, 5.798], [2.127, 5.645, 11.942], [5.748, 7.102, 9.912], [6.304, 3.26, 12.387], [4.452, 9.805, 10.327], [5.906, 7.376, 8.335], [1.807, 8.266, 20.394], [6.352, 8.412, 16.76], [10.26, 4.172, 20.655], [8.802, 7.042, 24.114], [5.215, 3.268, 20.324], [1.798, 8.296, 22.529], [7.0, 4.208, 20.948], [1.801, 0.322, 22.724], [3.551, 9.709, 23.013], [5.301, 8.297, 22.531], [4.952, 6.287, 20.428], [0.054, 5.892, 24.537], [3.551, 3.086, 24.484], [8.801, 5.57, 22.727], [0.051, 8.332, 24.486], [5.299, 3.046, 22.528], [7.047, 3.084, 24.483], [7.05, 8.335, 24.489], [3.552, 0.646, 24.538], [3.19, 8.754, 14.732], [3.752, 1.986, 20.201], [9.099, 6.78, 14.07], [3.551, 4.457, 23.013], [0.051, 9.707, 23.015], [4.692, 7.216, 16.887], [7.283, 9.516, 20.98], [0.052, 3.084, 24.482], [7.05, 0.645, 24.542], [1.801, 3.047, 22.528], [6.644, 1.927, 19.843], [8.77, 9.106, 18.927], [3.552, 5.895, 24.54], [1.644, 5.9, 18.039], [8.8, 8.297, 22.531], [5.303, 0.321, 22.723], [8.556, 3.022, 20.299], [1.021, 3.024, 16.582], [5.3, 5.571, 22.724], [7.616, 0.702, 17.418], [7.05, 9.707, 23.017], [0.113, 0.262, 16.752], [1.802, 7.042, 24.111], [8.458, 7.772, 20.438], [3.832, 4.666, 20.981], [4.992, 5.192, 16.818], [8.8, 0.32, 22.728], [8.699, 3.806, 18.448], [5.302, 1.792, 24.111], [0.449, 9.955, 20.792], [8.801, 1.793, 24.113], [5.3, 7.042, 24.113], [7.049, 5.896, 24.537], [3.466, 7.371, 19.82], [10.361, 5.52, 19.127], [10.084, 5.316, 16.928], [0.052, 0.645, 24.538], [1.802, 1.794, 24.111], [9.131, 1.178, 19.729], [0.119, 7.058, 20.458], [2.155, 1.08, 20.678], [7.05, 4.458, 23.013], [6.058, 9.163, 18.46], [0.052, 4.458, 23.012], [1.467, 1.218, 18.788], [2.305, 1.184, 14.894], [6.997, 6.22, 16.722], [7.229, 0.07, 19.313], [1.804, 5.572, 22.721], [6.646, 1.571, 16.058], [3.547, 8.336, 24.483], [8.8, 3.046, 22.529], [10.325, 10.303, 18.779], [2.642, 6.228, 15.559], [2.547, 8.069, 16.917], [1.64, 1.248, 16.721], [9.628, 1.836, 12.691], [7.907, 1.652, 14.637], [9.485, 4.961, 12.309], [8.659, 6.38, 18.908], [3.122, 10.398, 16.843], [8.219, 8.607, 15.954], [1.57, 4.902, 16.398], [9.565, 8.47, 14.688], [5.102, 4.925, 14.66], [5.245, 4.92, 18.872], [4.917, 3.442, 13.639], [6.598, 3.57, 16.662], [8.982, 9.963, 13.631], [6.754, 6.921, 20.66], [0.646, 8.17, 15.577], [8.225, 4.812, 16.85], [2.008, 6.969, 13.614], [3.815, 10.471, 14.89], [1.166, 3.082, 11.639], [5.476, 8.186, 12.191], [3.331, 4.093, 16.77], [3.142, 9.891, 20.862], [4.895, 1.979, 14.814]]}, "structure_after_r2SCAN": {"cell_angstrom": [10.5, 10.5, 30.0], "elements": "Si O O O O O O O O O Si Si O Si O O O O O Si O O Si Si Si O O Si O O O O O Si Si Si Si O O O Si O Si O O Si O Si O O O O O O O Si Si O O Si O Si Si O O Si O O O O O Si Hf Hf O Hf Hf O O O Hf O Hf O O O O O O O O O O O Hf Hf O O O O O O O O O O O Hf O O O Hf O Hf Hf O Hf O O Hf O Hf Hf O O Hf O O Hf O O Hf Hf O Hf O O O Hf O Hf O O Hf O Y Ta O O O O O O Ta Ta O O Ta O O O O Ta Y Ta O O O O O", "tags": "01001000000011111010000110011010001111010101011010101011001001100001111011121212221222222221112211222112122112121211121212221112211121211112122111111111111111111111111111", "positions_angstrom": [[1.001, 0.464, 6.456], [0.693, 9.282, 10.255], [0.733, 9.462, 5.829], [10.414, 1.648, 6.114], [2.801, 8.631, 11.846], [9.079, 9.995, 8.793], [3.467, 5.588, 7.668], [7.79, 6.24, 5.468], [2.524, 7.428, 5.842], [0.857, 7.606, 7.78], [3.625, 1.691, 6.919], [9.263, 5.832, 6.05], [1.377, 0.443, 12.115], [4.313, 9.272, 11.804], [7.147, 0.828, 12.25], [0.713, 8.766, 18.112], [7.851, 6.74, 11.484], [1.061, 4.887, 8.017], [0.546, 8.463, 12.862], [0.24, 6.236, 8.41], [2.949, 3.075, 7.406], [9.174, 3.035, 8.147], [0.988, 7.881, 6.178], [8.981, 5.71, 10.89], [2.35, 4.145, 11.421], [4.939, 6.402, 5.519], [7.831, 2.153, 6.09], [0.41, 1.69, 11.666], [10.262, 6.289, 10.001], [4.55, 7.909, 7.6], [5.182, 1.734, 10.503], [6.599, 3.22, 8.147], [0.977, 0.293, 8.061], [2.572, 4.368, 8.28], [8.442, 0.919, 13.247], [0.038, 10.443, 9.32], [9.576, 5.288, 13.839], [7.409, 9.069, 10.634], [10.41, 6.859, 5.458], [5.659, 10.118, 15.523], [3.802, 6.824, 6.635], [7.757, 2.339, 10.325], [9.294, 2.764, 6.524], [8.127, 4.783, 9.876], [5.089, 1.95, 6.252], [6.639, 7.725, 11.111], [3.472, 3.344, 12.353], [7.906, 3.385, 9.124], [2.825, 4.115, 9.852], [3.947, 0.714, 8.153], [4.34, 10.473, 12.88], [9.305, 6.053, 7.674], [10.39, 1.286, 10.192], [6.349, 5.993, 7.63], [8.492, 4.523, 14.77], [6.56, 2.016, 11.33], [7.565, 9.588, 9.123], [6.233, 4.165, 5.693], [0.627, 5.14, 14.38], [6.339, 5.727, 6.023], [6.504, 0.295, 8.898], [4.981, 0.534, 9.401], [1.299, 9.353, 11.761], [2.498, 0.951, 6.008], [7.126, 8.416, 8.104], [6.422, 2.822, 6.56], [9.533, 4.225, 5.798], [2.235, 5.602, 12.015], [5.748, 7.093, 9.908], [6.262, 3.257, 12.363], [4.483, 9.764, 10.27], [5.906, 7.376, 8.335], [1.2, 8.204, 19.953], [6.344, 8.41, 16.595], [9.816, 4.001, 20.402], [8.277, 6.89, 23.687], [4.688, 3.198, 19.84], [1.273, 8.145, 22.102], [6.494, 4.037, 20.517], [1.276, 0.17, 22.297], [3.026, 9.557, 22.586], [4.776, 8.145, 22.104], [4.36, 6.259, 19.948], [-0.471, 5.74, 24.11], [3.026, 2.934, 24.057], [8.276, 5.418, 22.301], [-0.474, 8.18, 24.059], [4.774, 2.894, 22.101], [6.522, 2.932, 24.056], [6.525, 8.183, 24.062], [3.027, 0.494, 24.111], [3.296, 8.72, 14.642], [3.203, 1.913, 19.825], [9.188, 6.87, 13.938], [3.026, 4.305, 22.586], [-0.474, 9.555, 22.589], [4.606, 7.352, 16.77], [6.77, 9.339, 20.588], [-0.473, 2.932, 24.055], [6.525, 0.493, 24.115], [1.276, 2.895, 22.101], [6.128, 1.908, 19.159], [8.248, 8.908, 18.56], [3.027, 5.743, 24.113], [1.433, 5.143, 18.102], [8.275, 8.145, 22.104], [4.778, 0.169, 22.297], [8.108, 2.915, 19.92], [0.735, 2.868, 16.194], [4.775, 5.419, 22.298], [7.781, 0.536, 17.219], [6.526, 9.555, 22.591], [-0.109, 0.043, 16.128], [1.278, 6.89, 23.684], [7.97, 7.559, 20.014], [3.336, 4.606, 20.542], [4.63, 5.35, 16.426], [8.275, 0.168, 22.302], [8.593, 3.685, 18.134], [4.777, 1.64, 23.684], [-0.09, 9.815, 20.348], [8.276, 1.641, 23.686], [4.776, 6.89, 23.687], [6.524, 5.744, 24.111], [2.906, 7.373, 19.199], [10.031, 5.263, 18.834], [9.932, 5.321, 16.705], [-0.473, 0.493, 24.111], [1.277, 1.642, 23.684], [8.69, 1.056, 19.521], [-0.393, 6.899, 20.066], [1.606, 0.962, 20.256], [6.525, 4.306, 22.586], [5.593, 9.39, 18.07], [-0.473, 4.306, 22.585], [0.913, 1.054, 18.352], [2.257, 1.102, 14.619], [6.687, 6.227, 16.3], [6.812, 0.034, 19.07], [1.279, 5.42, 22.294], [6.66, 1.548, 15.979], [3.022, 8.184, 24.056], [8.275, 2.894, 22.102], [9.713, 10.242, 18.18], [2.659, 6.177, 15.752], [2.521, 8.205, 16.879], [1.378, 1.114, 16.326], [9.65, 1.82, 12.664], [7.918, 1.655, 14.581], [9.508, 4.96, 12.235], [8.233, 6.153, 18.429], [2.976, 10.46, 16.677], [8.28, 8.548, 15.867], [1.431, 4.688, 16.266], [9.663, 8.531, 14.638], [4.911, 5.028, 14.37], [4.741, 4.883, 18.455], [4.837, 3.408, 13.568], [6.533, 3.551, 16.418], [8.953, 9.936, 13.524], [6.204, 6.796, 20.068], [0.77, 8.024, 15.425], [7.996, 4.897, 16.636], [2.052, 6.973, 13.666], [3.842, 10.471, 14.762], [1.107, 3.123, 11.57], [5.481, 8.173, 12.182], [3.178, 3.838, 16.304], [2.603, 9.778, 20.428], [4.901, 1.933, 14.748]]}, "run_times": ["melt and quench of 2 cells with the learned potential PET-MAD, 64 runs (170 atoms): 2,291 to 6,774 s each on 4 vCPUs (AMD EPYC, Intel Xeon).", "r²SCAN relaxation, 128 runs (170 atoms): 118 to 1,296 s each on 16 vCPUs (AMD EPYC, Intel Xeon).", "HSE06 single point, 4 runs (170 atoms): 442 to 1,157 s each on 16 vCPUs (AMD EPYC)."]}